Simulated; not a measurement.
{"formula": "SrCrN2", "space_group": "P2_1/c", "property": "electric field gradients and quadrupole couplings", "method": {"name": "r²SCAN", "program": "dft", "known_error": "In our tests on 74 crystals, none a known magnet or with a U, 83 quadrupole couplings lay typically 10% from the measured ones, but small ones can be far off, and in four salts with nearly degenerate d orbitals Fe's Mössbauer splittings were mostly 1.6 to 3 times too large."}, "notes": ["The gradients are for atoms at rest. Vzz is the tensor's principal value of largest size. A coupling is the size of eQVzz/h, for the isotope's tabulated quadrupole moment Q (Stone, IAEA, INDC(NDS)-0833, 2021). A site's number counts its element's sites in the structure's order.", "The gradients are those of the magnetic state, whose order, uneven filling of the orbitals or slight distortion can give a site a gradient or an asymmetry that the structure's symmetry forbids. Where it makes a site's atoms differ, the largest is given. An NQR line leaves out the hyperfine field of that order, which would split it.", "The remaining notes are on the crystal's structure and ground state.", "r²SCAN can choose the wrong magnetic order, or give one to a crystal that really has none."], "caution": "Some of these results are doubtful; see the notes after them.", "values": {"sites": {"Sr": {"Vzz_1e21_V_per_m2": -6.52, "asymmetry": 0.42, "isotope": "87Sr", "quadrupole_coupling_size_MHz": 48.1, "highest_NQR_line_MHz": 7.9}, "Cr": {"Vzz_1e21_V_per_m2": -2.93, "asymmetry": 0.85, "isotope": "53Cr", "quadrupole_coupling_size_MHz": 10.6, "highest_NQR_line_MHz": 5.92}, "N1": {"Vzz_1e21_V_per_m2": 1.97, "asymmetry": 0.77, "Vzz_axis": "at 78° to its shortest bond (to Cr)", "isotope": "14N", "quadrupole_coupling_size_MHz": 0.975, "highest_NQR_line_MHz": 0.918}, "N2": {"Vzz_1e21_V_per_m2": -1.2, "asymmetry": 0.09, "Vzz_axis": "at 37° to its shortest bond (to Cr)", "isotope": "14N", "quadrupole_coupling_size_MHz": 0.594, "highest_NQR_line_MHz": 0.459}}}, "structure": {"cell": {"a": 6.003, "b": 7.542, "c": 5.708, "beta": 113.14}, "sites": [["Sr", "4e", 0.1633, 0.0817, 0.3193], ["Cr", "4e", 0.3937, 0.6388, 0.4145], ["N", "4e", 0.2938, 0.7043, 0.088], ["N", "4e", 0.2727, 0.0862, 0.9246]], "relaxed_in": "r²SCAN", "starting_structure": "a calculated one from the Materials Project"}, "ground_state": {"method": "r²SCAN", "program": "dft", "energy_above_hull_meV_per_atom": 82, "magnetic_order": "antiferromagnetic"}, "notes_on_the_results": {"notes": ["By Löwdin's projections, N1's p orbital along the axis of Vzz holds 1.36 electrons, and the two across it 1.38 each on average; N2's p orbital along the axis of Vzz holds 1.40 electrons, and the two across it 1.37 each on average. These counts move charge from anions to cations, so they compare only between sites with like neighbours, and to about 0.03 electron. In our tests an imbalance of under 0.2 electron followed the gradient poorly.", "Where the asymmetry is near 1, Vzz's sign and axis say little.", "The remaining notes are on the crystal's structure and ground state.", "Calculated moments can open a gap as narrow as this crystal's in one that is really a metal, as r²SCAN's do in TaSe₂, though a real gap may also be wider."]}, "run_times": {"this_property": ["r²SCAN single point with electric field gradients (16 atoms, 180 k-points, spin-polarised): 76 s on 16 vCPUs (AMD EPYC).", "r²SCAN single point (16 atoms, 180 k-points, spin-polarised): 83 s on 16 vCPUs (AMD EPYC).", "Together these used 42 vCPU-minutes."]}}